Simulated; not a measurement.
{"formula": "TlCo2S2", "space_group": "I4/mmm", "property": "magnetocrystalline anisotropy and orbital moments", "method": {"name": "r²SCAN with spin–orbit coupling, in the projected form, by second variation, summed by tetrahedra", "program": "dft", "known_error": "On 20 ferromagnetic metals in our tests, given their measured structures and orders, it had the measured easy direction for 16 and the anisotropy constant within a factor of two for 10, but another order can reverse its sign. r²SCAN has no unique form for spins that can tilt. On 60 random magnets with small cells, in the DFT code but with smearing, older PAW data and coarser k-meshes, the spin–orbit part in its multicollinear form, which we trust less, differed from the projected form's by a median of 21%, and had the other sign for 6. In the projected form, second variation came within 10% of self-consistent runs for 56 of the 58 of those that had both."}, "notes": ["The anisotropy is for 0 K, and includes the dipolar energy. We haven't tested the orbital moments against measurements.", "The remaining notes are on the crystal's structure and ground state.", "r²SCAN can give a metal moments that are too large, or that the real one lacks, and can choose the wrong order.", "r²SCAN puts the magnetic metals Cr, Fe and Co too low in energy beside many of their compounds, so this crystal's energy above the hull may be too high."], "caution": "Some of these results are doubtful; see the notes after them.", "structure": {"cell": {"a": 3.656, "c": 14.092}, "sites": [["Tl", "2a", 0, 0, 0], ["Co", "4d", 0, 0.5, 0.25], ["S", "4e", 0, 0, 0.3514]], "relaxed_in": "r²SCAN", "starting_structure": "a measured one from the Crystallography Open Database"}, "values": {"anisotropy_constant_MJ_per_m3": -0.34, "anisotropy_energy_meV_per_magnetic_atom": -0.1, "easy_plane_at_right_angles_to": "c", "direction_is_clear_of_the_k_point_error": true, "orbital_moments_μB": {"spins along c": {"Co": 0.083}, "spins along a": {"Co": 0.095}}}, "ground_state": {"method": "r²SCAN", "program": "dft", "energy_above_hull_meV_per_atom": 54, "magnetic_order": "antiferromagnetic"}, "notes_on_the_results": {"notes": ["In the calculated order, spins are parallel out to 5.78 Å, and opposed in all of the Co–Co pairs at 7.05 Å and in none at 7.31 Å. The real crystal's pattern can be another.", "Spin–orbit coupling is added to the collinear state by second variation. In r²SCAN the spin moments within atomic spheres are Co ±2.17, S ±0.19 μB.", "The spins lie in the plane at right angles to c. Along c they cost 0.101 meV per magnetic atom more, so K = −0.344 MJ/m³, to within about 0.026 from the k-points and how they are summed.", "In meV per magnetic atom, the energy along a less that along c is made of −0.006 from spin–orbit coupling in second variation with smearing, +0.005 from removing the smearing and −0.099 from the dipolar fields between the atoms (without a sample's shape). Half the change in each element's spin–orbit energy is Tl +0.189, Co −0.183, S +0.028. That splits what two elements cause together equally between them, and would add up to the first part if second order were exact. Here the shares add up to +0.034, which is far from it, so they are at best a rough guide to which element causes the anisotropy.", "Orbital moments are means over a site's atoms, projected on orthogonalised (Löwdin) atomic orbitals, in second variation, and positive where parallel to the atom's spin.", "The elements' parts nearly cancel, so second variation may be far off a self-consistent result.", "The dipolar part is summed over the spin density of the run without spin–orbit coupling. It leaves out each atom's field on itself, taking an atom to be all the points that lie nearest to it. With touching spheres as the atoms, it would be −0.098 meV per magnetic atom, in place of −0.099.", "In its projected form, r²SCAN sees the spin density only along the direction that is being tested, so a tilt of the spins away from that direction has no exchange field.", "By the DFT code's own check, second variation's spin–orbit part may be off even in sign, through terms of higher order in the coupling or too coarse a k-mesh.", "The finest k-mesh has 1,600 points. The directions' energies are summed on it by tetrahedra, which have no smearing but converge more slowly with the k-mesh. The density, the spin and orbital moments and the elements' shares have a Gaussian smearing of 0.1 eV. The PAW data and the cutoff, of 561 eV, are the defaults of the DFT code.", "The remaining notes are on the crystal's structure and ground state.", "Its cell's c ends 9% longer than in the measured structure from which it began, which is beyond the usual error."]}, "run_times": {"this_property": ["r²SCAN single point (10 atoms, 200 k-points, spin-polarised): 13 s on 4 vCPUs (Intel Xeon).", "NumPy and SciPy, dipolar sum over the spin density: 3 s on 4 vCPUs (Intel Xeon).", "r²SCAN single point with force-theorem magnetic anisotropy, continued from the converged state (10 atoms, 200 k-points, 1,600-point k-mesh for the non-self-consistent bands, spin-polarised): 2.2 min on 4 vCPUs (Intel Xeon).", "Together these used 10 vCPU-minutes."]}}